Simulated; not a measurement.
{"material": "Ti₃AlC₂ on 4H-SiC(000-1)", "family": "contacts to silicon carbide", "design": {"semiconductor": "4H-SiC", "face": "(000-1)", "contact": "Ti3AlC2"}, "name": "Ti₃AlC₂ on 4H-SiC(000-1)", "semiconductor": "4H-SiC", "semiconductor_face": "(000-1)", "contact": "Ti3AlC2", "contact_structure": "MAX phase", "contact_space_group": "P6_3/mmc", "spin": "none, so any magnetic order is left out", "terminating_element": null, "segregated_element": null, "method": "Periodic cells of alternating semiconductor and contact, each with two interfaces and its own orientation of the contact, which takes the strain. The learned potential PET-MAD chose each cell's endings and arrangement. Our DFT code then relaxed all but the semiconductor's middle in r²SCAN (PAW, 480 eV). A barrier joins r²SCAN's Fermi level to the bulk's HSE06 band edges through the electrostatic potential in that middle, with spin–orbit coupling in the valence edge. It is the named face's, and the interface energy is the mean of that face's and the opposite one's. The interface energy is against the bulk semiconductor and the strained contact, whose strain energy is the learned potential's, at the chemical potentials given, which are in the middle of any range that is left free, and against the pure element for any added atoms. That with no reservoir has each cell at the potentials that favour it least, of those that the two crystals allow. A relaxation has settled once its forces are under 0.12 eV/Å and the next step promises under 0.03 eV, or once they are under 0.35 eV/Å and two steps have gained under 0.03 eV.", "check_against_measurements": {"summary": "This method failed its comparison with measurements on such contacts. Against 8 published barriers of cleanly laid or reacted contacts on bare 6H-SiC, it was 0.39 eV off (root mean square), and 0.18 eV too high on average. Seven more, on oxygen-covered 3C-SiC, were 0.71 eV too low. Over all 15, the difference between two contacts was 0.51 eV off, which is worse than the 0.41 eV of predicting none, and had the right sign in only 12 of 23 pairs that differ by 0.2 eV or more. Most compounds, and interface energies, are unchecked. The calculated gaps are 0.11 to 0.14 eV under the measured ones in Hara's thesis (Kyoto University). So these values are this method's, and aren't known to be a real contact's.", "properties": {}}, "notes": ["on this polar face the barrier is rough, as the potential's slope in the semiconductor's middle is followed in a straight line to the face", "every interface is clean and at 0 K; the search lets the outer 3 to 4 Å of each crystal mix, which for a reactive metal can take up most or all of the contact, as that may be only 11 Å thick", "the search is short and can miss the lowest arrangement, and the barriers have no image lowering or band bending", "the k-mesh is shifted to leave out the zone's centre, so states at a band's very edge aren't sampled; a negative barrier means that the Fermi level lies in the band, and its size is rough", "VASP supplied the band edges' small steps from the k-mesh to the true extrema, and the spin–orbit shift", "the search could add or remove outer atoms, so the element that meets the contact needn't be the one that usually ends this face"], "caution": "Some of these results are doubtful; see the notes after them.", "electron_barrier_eV": 0.55, "hole_barrier_eV": 2.59, "hse06_band_gap_eV": 3.14, "interface_energy_J_per_m2": -1.77, "interface_energy_with_no_reservoir_J_per_m2": 0.6, "values_are": "means over the cells", "cells_without_a_result": 0, "barrier_standard_error_eV": 0.27, "barrier_standard_error_is": "from the 0.27 eV by which such a contact's cells usually scatter", "chemical_potentials_against_the_elements_eV": {"Si": -0.36, "C": -0.36, "Ti": -0.81, "Al": -2.43}, "cells": [{"contact_face": "(0001)", "contact_strains_percent": [0.2, 0.2], "area_angstrom2": 24.6, "formula": "C39Al3Si27Ti18", "electron_barrier_eV": 0.55, "hole_barrier_eV": 2.59, "interface_energy_J_per_m2": -1.77, "rough_electron_barrier_at_the_opposite_face_eV": 1.27, "k_mesh": [6, 6, 1], "largest_force_eV_per_angstrom": 0.059, "relaxation_settled": true, "thickest_mixed_layer_angstrom": 0.0, "contact_atoms": 33, "contact_atoms_over_3.6_angstrom_from_the_semiconductors": 24, "structure_from_the_learned_potential": {"lattice_angstrom": [[4.614, 2.664, 0.0], [-4.614, 2.664, 0.0], [1.528, 0.874, 38.541]], "species": ["Ti", "Ti", "Ti", "C", "C", "C", "Ti", "Ti", "Ti", "Si", "Si", "Si", "C", "C", "C", "Si", "Si", "Si", "C", "C", "C", "Si", "Si", "Si", "C", "C", "C", "Si", "Si", "Si", "C", "C", "C", "Si", "Si", "Si", "C", "C", "C", "Si", "Si", "Si", "C", "C", "C", "Si", "Si", "Si", "C", "C", "C", "Si", "Si", "Si", "C", "C", "C", "Si", "Si", "Si", "C", "C", "C", "Ti", "Ti", "Ti", "C", "C", "C", "Ti", "Ti", "Ti", "C", "C", "C", "Ti", "Ti", "Ti", "Al", "Al", "Al", "Ti", "Ti", "Ti", "C", "C", "C"], "cartesian_positions_angstrom": [[-1.532, 2.669, -14.758], [-4.608, 2.669, -14.758], [1.543, 2.669, -14.758], [-3.071, 1.78, -13.495], [0.005, 1.78, -13.495], [-1.533, 4.444, -13.495], [-3.073, 3.557, -12.359], [0.003, 3.557, -12.359], [-1.535, 0.893, -12.359], [-1.536, 2.666, -10.361], [1.54, 2.666, -10.361], [0.002, 5.33, -10.361], [0.002, 3.554, -9.77], [-3.074, 3.554, -9.77], [-1.536, 0.89, -9.77], [-3.074, 3.553, -7.866], [-1.536, 0.892, -7.866], [0.0, 3.554, -7.866], [-1.538, 4.443, -7.261], [-3.076, 1.777, -7.261], [0.002, 1.778, -7.261], [0.001, 1.778, -5.35], [1.538, 4.441, -5.35], [-1.538, 4.442, -5.35], [1.538, 0.889, -4.73], [-1.537, 0.89, -4.73], [-0.0, 3.554, -4.73], [1.538, 0.888, -2.832], [-1.538, 0.888, -2.832], [0.0, 3.552, -2.832], [-1.538, 2.664, -2.209], [0.0, 0.0, -2.209], [1.538, 2.664, -2.209], [-1.538, 2.664, -0.315], [0.0, 0.0, -0.315], [1.538, 2.664, -0.315], [1.538, 0.888, 0.315], [-1.538, 0.888, 0.315], [0.0, 3.552, 0.315], [1.538, 0.888, 2.203], [-1.538, 0.888, 2.203], [0.0, 3.552, 2.203], [0.0, 1.776, 2.826], [1.538, 4.44, 2.826], [-1.538, 4.44, 2.826], [-0.001, 1.775, 4.716], [1.538, 4.439, 4.716], [-1.538, 4.438, 4.716], [1.538, 0.888, 5.356], [-1.538, 0.886, 5.356], [0.0, 3.551, 5.356], [-1.538, 0.885, 7.23], [1.537, 0.886, 7.23], [-0.002, 3.548, 7.23], [-1.54, 2.661, 7.865], [1.538, 2.662, 7.865], [-0.0, -0.004, 7.865], [-1.537, 2.661, 9.741], [1.539, 2.66, 9.741], [-4.612, 2.661, 9.741], [-3.074, 3.548, 10.42], [0.002, 3.548, 10.42], [-1.536, 0.884, 10.42], [-3.074, 1.772, 12.072], [-1.536, 4.436, 12.072], [0.001, 1.772, 12.072], [-4.613, 2.658, 13.165], [1.539, 2.658, 13.165], [-1.537, 2.658, 13.165], [-1.538, 0.885, 14.45], [0.0, 3.548, 14.45], [-3.076, 3.548, 14.45], [0.001, 1.77, 15.758], [-3.075, 1.77, 15.758], [-1.537, 4.434, 15.758], [-1.538, 2.658, 16.822], [-4.613, 2.658, 16.822], [1.538, 2.658, 16.822], [-0.004, 3.546, 19.115], [1.534, 0.882, 19.115], [-1.542, 0.882, 19.115], [-1.543, 2.655, 21.402], [-0.006, 5.319, 21.402], [1.532, 2.655, 21.402], [-0.005, 1.767, 22.471], [1.533, 4.43, 22.471], [-1.542, 4.43, 22.471]]}, "structure_relaxed_in_r2scan": {"lattice_angstrom": [[4.614, 2.664, 0.0], [-4.614, 2.664, 0.0], [1.537, 0.882, 38.58]], "species": ["Ti", "Ti", "Ti", "C", "C", "C", "Ti", "Ti", "Ti", "Si", "Si", "Si", "C", "C", "C", "Si", "Si", "Si", "C", "C", "C", "Si", "Si", "Si", "C", "C", "C", "Si", "Si", "Si", "C", "C", "C", "Si", "Si", "Si", "C", "C", "C", "Si", "Si", "Si", "C", "C", "C", "Si", "Si", "Si", "C", "C", "C", "Si", "Si", "Si", "C", "C", "C", "Si", "Si", "Si", "C", "C", "C", "Ti", "Ti", "Ti", "C", "C", "C", "Ti", "Ti", "Ti", "C", "C", "C", "Ti", "Ti", "Ti", "Al", "Al", "Al", "Ti", "Ti", "Ti", "C", "C", "C"], "cartesian_positions_angstrom": [[-1.538, 2.665, -14.818], [-4.613, 2.665, -14.818], [1.538, 2.665, -14.818], [-3.076, 1.776, -13.574], [0.0, 1.776, -13.574], [-1.538, 4.44, -13.574], [-3.076, 3.553, -12.446], [0.0, 3.553, -12.446], [-1.538, 0.889, -12.446], [-1.538, 2.664, -10.393], [1.538, 2.664, -10.393], [0.0, 5.328, -10.393], [0.0, 3.552, -9.746], [-3.076, 3.552, -9.746], [-1.538, 0.888, -9.746], [-3.075, 3.552, -7.871], [-1.538, 0.888, -7.871], [0.001, 3.552, -7.871], [-1.537, 4.44, -7.243], [-3.075, 1.777, -7.243], [0.0, 1.776, -7.243], [0.0, 1.776, -5.353], [1.538, 4.44, -5.353], [-1.538, 4.44, -5.352], [1.538, 0.888, -4.716], [-1.538, 0.888, -4.716], [0.0, 3.551, -4.716], [1.538, 0.888, -2.832], [-1.538, 0.888, -2.832], [0.0, 3.552, -2.832], [-1.538, 2.664, -2.209], [0.0, 0.0, -2.209], [1.538, 2.664, -2.209], [-1.538, 2.664, -0.315], [0.0, 0.0, -0.315], [1.538, 2.664, -0.315], [1.538, 0.888, 0.315], [-1.538, 0.888, 0.315], [0.0, 3.552, 0.315], [1.538, 0.888, 2.203], [-1.538, 0.888, 2.203], [0.0, 3.552, 2.203], [0.0, 1.776, 2.826], [1.538, 4.44, 2.826], [-1.538, 4.44, 2.826], [0.0, 1.775, 4.719], [1.538, 4.439, 4.719], [-1.538, 4.439, 4.719], [1.538, 0.887, 5.353], [-1.538, 0.887, 5.353], [-0.0, 3.55, 5.354], [-1.538, 0.886, 7.241], [1.538, 0.887, 7.241], [-0.0, 3.55, 7.241], [-1.538, 2.662, 7.863], [1.538, 2.662, 7.864], [0.0, -0.001, 7.863], [-1.538, 2.662, 9.758], [1.538, 2.662, 9.758], [-4.614, 2.662, 9.758], [-3.076, 3.549, 10.413], [0.0, 3.549, 10.413], [-1.538, 0.886, 10.413], [-3.076, 1.775, 12.095], [-1.538, 4.438, 12.095], [-0.0, 1.775, 12.095], [-4.614, 2.661, 13.176], [1.538, 2.661, 13.176], [-1.538, 2.661, 13.176], [-1.538, 0.883, 14.436], [-0.0, 3.547, 14.436], [-3.076, 3.547, 14.436], [-0.0, 1.772, 15.743], [-3.076, 1.772, 15.743], [-1.538, 4.436, 15.743], [-1.538, 2.656, 16.804], [-4.614, 2.656, 16.804], [1.538, 2.656, 16.804], [-0.001, 3.536, 19.086], [1.537, 0.873, 19.086], [-1.538, 0.873, 19.086], [-1.539, 2.657, 21.38], [-0.001, 5.32, 21.38], [1.537, 2.657, 21.38], [-0.001, 1.771, 22.439], [1.537, 4.435, 22.439], [-1.539, 4.435, 22.439]]}}], "notes_on_the_results": {"notes": ["a negative interface energy may mean that the two crystals gain by reacting, or may come from where a free chemical potential was put in its range. The barrier is that of the arrangements found, and another search could give a different one", "the search could add or remove atoms at the chemical potentials given, as if from a reservoir, and the interface energy includes what that gained; had the two crystals been their only source, with pure elements left over, the same cells would give 0.60 J/m², or less if those elements reacted in turn"]}, "run_times": ["structure search with the learned potential PET-MAD, 2 runs (87 to 245 atoms): 625 to 1,370 s each on 16 vCPUs (AMD EPYC).", "r²SCAN relaxation in our DFT code (87 atoms): 223 s on 16 vCPUs (Intel Xeon).", "r²SCAN single point in our DFT code (87 atoms): 139 s on 16 vCPUs (AMD EPYC)."]}